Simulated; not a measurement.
{"formula": "TaB2", "space_group": "P6/mmm", "property": "sound speeds, the Debye temperature, and rough estimates of the thermal conductivity", "method": {"name": "Christoffel's equation for sound, starting from the crystal as relaxed in revTPSS", "program": "VASP 6.6.1", "run_in": "revTPSS", "by_quantity": ["Debye temperature, longitudinal speed of sound, transverse speed of sound: revTPSS, from the elastic constants"], "in_general": "The elastic constants, from strained cells in the ground state's own method, give the speeds and the Debye temperature. Cahill's model gives the conductivity of a glass, and Slack's formula a rough one for the crystal, with no scattering calculated and the anharmonicity guessed from Poisson's ratio. In our test on 51 measured crystals, with r²SCAN's elastic constants, Slack's was typically off by a factor of 2.6, either way. The ground state's own program gives the stresses. Our own scripts fit the elastic constants to them, and apply the published formulas."}, "structure": {"cell": {"a": 3.085, "c": 3.284}, "sites": [["Ta", "1a", 0, 0, 0], ["B", "2d", "1/3", "2/3", 0.5]], "relaxed_in": "revTPSS", "starting_structure": "a measured one from the Crystallography Open Database"}, "values": {"longitudinal_sound_speed_of_a_polycrystal_in_km/s": 7.01, "shear_sound_speed_of_a_polycrystal_in_km/s": 4.16, "Debye_mean_of_the_sound_speeds_in_km/s": 4.59, "highest_sound_speed_in_any_direction_in_km/s": 7.2, "lowest_sound_speed_in_any_direction_in_km/s": 3.63, "acoustic_impedance_of_a_polycrystal_in_MRayl": 87.1, "Debye_temperature_from_the_elastic_constants_in_K": 657, "least_lattice_thermal_conductivity_at_300_K_by_Cahill's_model_in_W/(m_K)": 1.51, "lattice_thermal_conductivity_at_300_K_by_Slack's_formula_in_W/(m_K)": null}, "notes_on_the_results": {"notes": ["Sound, from the elastic constants by VASP's revTPSS: in a polycrystal 7.01 km/s lengthwise and 4.16 in shear, from a bulk modulus of 323 GPa, a shear modulus of 215 GPa and a density of 12.43 g/cm³. Its acoustic impedance is 87.1 MRayl.", "The three waves' speeds in km/s are 7.13, 4.42 and 4.36 along a; 6.21, 4.36 and 4.36 along c. Over all directions they range from 3.63 to 7.20.", "Debye temperature: 657 K, from a mean speed of 4.59 km/s, which is over the single crystal's directions and weights the slowest waves most.", "Cahill's model gives 1.51 W/(m K) at 300 K for the conductivity that its lattice would have as a glass, which is roughly the least that it could have.", "In revTPSS it is a metal, whose electrons carry and scatter heat, so Slack's estimate is left out."]}, "run_times": {"this_calculation": ["The learned potential PET-OMat, finite-difference Hessian to precondition DFT's relaxation, 4 runs (3 atoms): 1 to 8 s each on 4 vCPUs (Intel Xeon), summing to 18 s.", "VASP, revTPSS relaxation in a fixed cell for the elastic constants, 4 runs (3 atoms, 12,672 k-points): from 43 s (1 step) to 6.5 min (2 steps) on 16 vCPUs, summing to 14 min.", "Together these used 3.8 vCPU-hours."]}}